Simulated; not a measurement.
{"formula": "TaNbRuRh", "space_group": "I-4m2", "property": "Bader charges", "method": {"name": "r²SCAN, with Bader's analysis of the density", "program": "our DFT code", "known_error": "In our tests on over 100 crystals, our DFT code's and VASP's mean charges of an element differed by 0.01 e in the median, and by about 0.3 e at most, in perchlorates, where our DFT code's match a calculation with all the electrons."}, "notes": ["A Bader charge is not an oxidation state: in a salt it's usually smaller, and in an alloy it also counts how the atoms share the space.", "Our own script averages the atoms' charges, and gives any maximum of the density on a bond between two like atoms of a non-metal or metalloid to those atoms.", "Electrons between the atoms, as in an electride, count as an atom's unless the density has a maximum there.", "The values leave out spin–orbit coupling."], "values": {"mean_charges_e": {"Ta": 1.12, "Nb": 1.1, "Ru": -1.08, "Rh": -1.14}, "mean_basin_volumes_Å3": {"Ta": 13.9, "Nb": 13.3, "Ru": 18.0, "Rh": 17.7}}, "structure": {"cell": {"a": 4.153, "c": 7.291}, "sites": [["Ta", "2a", 0, 0, 0], ["Nb", "2b", 0, 0, 0.5], ["Ru", "2c", 0, 0.5, 0.25], ["Rh", "2d", 0, 0.5, 0.75]], "relaxed_in": "r²SCAN", "starting_structure": "a calculated one from the Alexandria database"}, "ground_state": {"method": "r²SCAN", "program": "our DFT code", "energy_above_hull_meV_per_atom": 99, "magnetic_order": "none"}, "run_times": {"this_property": ["Our DFT code, r²SCAN single point with Bader charges (4 atoms, 3,456 k-points): 52 s on 4 vCPUs (Intel Xeon)."]}}